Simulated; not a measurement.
{"formula": "Ti3V2Zn", "space_group": "P4/mmm", "property": "altermagnetism and spin splitting", "method": {"name": "r²SCAN", "program": "dft", "known_error": "Its classing of a given order agreed with a second analysis for all 137 antiferromagnets in our tests, so it is as sure as the calculated order and structure."}, "notes": ["In the calculated order, spins are opposed in all of the V–V pairs at 3.17 Å and in none at 4.49 Å. The real crystal's pattern can be another.", "The remaining notes are on the crystal's structure and ground state.", "r²SCAN can give a metal moments that are too large, or that the real one lacks, and can choose the wrong order.", "r²SCAN's large moments on V made several metals' volumes over 5% too large in our tests."], "values": {"is_altermagnet": false, "largest_spin_moment_within_a_sphere_μB": 2.12}, "structure": {"cell": {"a": 3.171, "c": 9.484}, "sites": [["Ti", "1a", 0, 0, 0], ["Ti", "2g", 0, 0, 0.3363], ["V", "2h", 0.5, 0.5, 0.1674], ["Zn", "1d", 0.5, 0.5, 0.5]], "relaxed_in": "r²SCAN", "starting_structure": "a calculated one from the Alexandria database"}, "ground_state": {"method": "r²SCAN", "program": "dft", "energy_above_hull_meV_per_atom": 0, "magnetic_order": "antiferromagnetic"}, "notes_on_the_results": {"notes": ["It isn't an altermagnet, since a translation takes one spin's atoms to the other's, which makes the two spins' bands the same at every k-point. None of the orders that were searched is one."]}}